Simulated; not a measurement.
{"fragment": "TiNI", "formula": "TiNI", "face": "TiN(100)", "about": "Part of a network of reactions for the thermal atomic layer deposition of TiN on itself. The slab was cut from the crystal at rev-vdW-DF2's lattice (a = 4.230 Å), and is 6.4 Å thick, with its lowest 50% of atoms held and N and Ti outermost. In rev-vdW-DF2 it had the lowest surface energy of 6 endings with the film's own formula, of 6 low-index faces that aren't polar, each in its smallest cell. In rev-vdW-DF2's tests of this slab with Cl, CO and an adatom, a finer k-mesh than the energies' moved an energy of adsorption by up to 0.03 eV (1.4%), a wider cell (where the site was the same) by 0.010 eV (0.5%), and more held layers by 0.12 eV (6.2%), where the percentages are of those energies' mean size. Its low work function can bring the program's warning of density in the vacuum, but 7.5 Å more vacuum moved the energies of NH₃, NH₂ and Br by under 0.001 eV (0.1% of their binding). Vibrations are taken on a rigid slab, so by the reduced mass the stretch of a bond to one of its N, other than H's, can be a quarter or more too low.", "method": "Plane-wave PAW DFT. rev-vdW-DF2 made the structures and vibrations, from starts that learned potentials proposed, and r²SCAN+rVV10, optB88-vdW and RPBE are single points on those structures. optB88-vdW is close kin to rev-vdW-DF2, so their agreement shows little, and RPBE has no dispersion, so it binds large fragments too weakly. A star marks what is adsorbed. Each fragment is alone in its cell on a clean face, where a film that grows is crowded and rough. Energies are electronic, with no zero-point energy unless they say so. The slab is Ti48N48, with its lowest 48 atoms held, in a cell of 1.07 nm² by 22.5 Å, with a dipole correction. Its k-mesh is 2×2 shifted for structures and 3×3 for energies, which are extrapolated from a Gaussian smearing of 0.2 eV. Each energy had a search for lower electronic states. rev-vdW-DF2's also tested for a magnet, and the other methods have spin only where it found one. Free molecules and solids were relaxed in rev-vdW-DF2 too, in cells and meshes of their own, and each method has one cutoff for them and the slab. Atoms count as bonded within 1.22 times the sum of their covalent radii plus 0.1 Å, and hollows of different stacking aren't told apart. Wavenumbers are with the slab held still, so by the reduced mass the stretch of a bond to one of its atoms is too low, by up to about half where that atom is much the lighter.", "search": "The learned potential PET-MAD relaxed 112 starts, which were made by docking it at random sites. It then tried 64 changes to the lowest. Another learned potential relaxed 144 more starts. DFT relaxed 4 of the proposed structures.", "known_errors": ["Against 9 binding energies of H, O and small molecules on Ru, Rh and Ir, derived from measurements, the mean absolute error was 0.33 eV (29% of the mean size) in rev-vdW-DF2, 0.49 (43%) in r²SCAN+rVV10, 0.33 (29%) in optB88-vdW and 0.29 (25%) in RPBE. In rev-vdW-DF2, all of them were too strong. RPBE's error is mostly that of NH₃ and two alkanes, which it binds too weakly or not at all. In rev-vdW-DF2, 7 differences between them of over 0.2 eV (0.61 on average) were 25% off, and 100% had the right sign. So rev-vdW-DF2 missed our pass mark (0.2 eV and 25%, with differences under 50% off and 85% right in sign). Trends between faces are barely tested. No measured case had a halogen, a precursor or a large ligand, or was on Mo or a compound.", "In all 26 whole reactions that were checked against tabulated enthalpies (of metal halides, carbonyls and RuO₄), all four methods put the way from the gaseous precursor to the film too far uphill, by a mean 1.6 to 1.9 eV a molecule (47% to 57% of the mean size). Their spread doesn't show this error, and how it's shared among the steps is unknown.", "A random 75 early fragments were searched again, about three times as hard and from another seed. In rev-vdW-DF2 that found a state over 0.1 eV lower (3% of a mean formation energy) in 6 of them, by at most 0.8 eV. The larger ones among them had had about 50 to 65 starts on PET-MAD, where later ones have 112."], "formation_energy_eV": {"reaction": "Ti(solid) + HI(g) + NH3(g) → TiNI* + 2 H2(g)", "rev-vdW-DF2": -1.75, "r²SCAN+rVV10": -2.15, "optB88-vdW": -2.07, "RPBE": -1.04, "range": "1.11 eV, 63% of their mean size (0.40 eV without RPBE)", "signs": "agree"}, "in_rev-vdW-DF2": {"bonded": "Ti to 1 N and 4 Ti; I to 1 Ti; N to 1 Ti", "bonds_to_the_slab_Å": {"Ti1–N(s)": [1.94], "Ti1–Ti(s)": [2.74, 3.04, 3.04, 3.08], "I2–Ti(s)": [3.1], "N3–Ti(s)": [1.85]}, "own_bonds_Å": {"Ti1–I2": 2.74, "Ti1–N3": 1.77}, "bader_charge_e": -0.49, "bader_charges_e": {"Ti1": 1.38, "I2": -0.64, "N3": -1.23}, "work_function_eV": {"clean": 3.17, "with_it": 4.15}, "d_band_centre_of_the_bonded_atoms_when_clean_eV": 0.79, "moment_of_the_cell_μB": 0.94, "largest_move_of_a_slab_atom_Å": 0.4, "wavenumbers_cm-1": "26 54 78 95 187 221 338 592 771", "poses_and_their_eV_above_it_on_the_structures_mesh": [["Ti to 1 N and 4 Ti; I to 1 Ti; N to 1 Ti", 0.0], ["Ti to 1 N and 4 Ti; I to 1 Ti; N to 1 Ti", 0.11]], "structure_Å": "Ti1 0.00 0.00 1.98; I2 2.49 0.50 3.02; N3 -1.73 -0.35 2.05; Ti(s) -2.08 -0.42 0.24; Ti(s) 0.50 -2.15 -0.12; Ti(s) -0.36 2.17 -0.12; Ti(s) 2.25 0.45 -0.07; N(s) 0.08 0.02 0.04"}, "run_times": ["a search for a fragment's poses with the learned potential PET-MAD (99 atoms): 434 s on 16 vCPUs (Intel Xeon).", "relaxations with a learned potential, and not DFT (99 atoms): 15 s on one shared H100.", "rev-vdW-DF2 relaxation of a slab, 5 runs (96 to 99 atoms): 72 to 505 s each on 16 vCPUs (AMD EPYC, Intel Xeon).", "rev-vdW-DF2 single point on a slab, with a search for lower electronic states, 3 runs (96 to 99 atoms): 50 to 318 s each on 16 vCPUs (AMD EPYC, Intel Xeon).", "r²SCAN+rVV10 single point on a slab, with a search for lower electronic states, 2 runs (96 to 99 atoms): 131 to 343 s each on 16 vCPUs (AMD EPYC).", "optB88-vdW single point on a slab, with a search for lower electronic states, 2 runs (96 to 99 atoms): 105 to 326 s each on 16 vCPUs (AMD EPYC, Intel Xeon).", "RPBE single point on a slab, with a search for lower electronic states, 2 runs (96 to 99 atoms): 47 to 427 s each on 16 vCPUs (Intel Xeon).", "rev-vdW-DF2 force constants of an adsorbate by finite differences in the DFT code (99 atoms): 360 s on 16 vCPUs (AMD EPYC)."]}